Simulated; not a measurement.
{"formula": "Li6NBr3", "space_group": "Ibca", "property": "point defect", "of": {"defect": "N vacancy", "site": ["N", "8b", 0.25, 0.25, 0.25]}, "method": {"name": "r²SCAN supercell at one k-point, searched from several starting structures in PBEsol, corrected for its size, and set against HSE06's band edges", "program": "VASP 6.6.1, with our DFT code for the band edges and the permittivity, and pydefect 0.10.1 for the correction", "known_error": "Seven anion vacancies' levels were 0.6 eV from measured ones on average; formation energies were 0.5 eV off for Schottky and Frenkel pairs, nearly all in halides, and a like calculation of neutral oxygen vacancies was 0.8 eV off."}, "notes": ["The remaining notes are on the crystal's structure and ground state.", "The gap in r²SCAN is typically 20 to 30% too narrow, by our tests."], "caution": "Some of these results are doubtful; see the notes after them.", "structure": {"cell": {"a": 11.409, "b": 11.508, "c": 22.569}, "sites": [["Li", "16f", 0.0649, 0.1058, 0.0578], ["Li", "16f", 0.1066, 0.1114, 0.4646], ["Li", "16f", 0.1123, 0.0667, 0.9465], ["Li", "16f", 0.1358, 0.142, 0.2191], ["Li", "16f", 0.1462, 0.1792, 0.8067], ["Li", "16f", 0.1839, 0.1442, 0.6934], ["N", "8a", 0, 0, 0], ["N", "8b", 0.25, 0.25, 0.25], ["Br", "8c", 0.4713, 0, 0.25], ["Br", "8d", 0.25, 0.2306, 0], ["Br", "8e", 0, 0.25, 0.1368], ["Br", "8e", 0, 0.25, 0.3857], ["Br", "16f", 0.231, 0.0102, 0.127]], "relaxed_in": "r²SCAN", "starting_structure": "a calculated one from the Materials Project"}, "values": {"host_band_gap_eV": 3.49, "stable_charges": [3, 1], "further_charges_may_be_stable": true, "transition_levels": [{"charges": "+3/+1", "above_valence_band_eV": 1.07, "below_conduction_band_eV": 2.42}], "formation_energy_with_fermi_level_at_valence_band_top_eV": {"+3": -3.29, "+2": -2.22, "+1": -1.15}, "formation_energy_with_fermi_level_in_mid_gap_eV": 0.59, "growth_for_these_energies": {"favours_the_defect": "most", "chemical_potentials_from_elements_at_0_K_eV": {"N": -1.98}, "in_equilibrium_with": ["the phases into which the crystal would decompose, in its place", "elemental Li", "solid LiBr from the Materials Project", "solid Li₅NBr₂ from the Materials Project"]}, "opposite_growth": {"chemical_potentials_from_elements_at_0_K_eV": {"N": -1.03}, "in_equilibrium_with": ["the phases into which the crystal would decompose, in its place", "N₂ gas at 1000 K and 1 bar"], "adds_to_formation_energy_eV": 0.95}, "capture_of_a_carrier": {"charge_before": 3, "captures": "electron", "zero_phonon_line_eV": 2.42, "relaxation_energy_eV": 1.57, "mean_phonon_energy_meV": null, "huang_rhys_factor": null, "classical_barrier_to_nonradiative_capture_eV": null, "emission_peak_if_radiative_eV": 0.85, "emission_width_at_300_K_eV": 0.68}}, "ground_state": {"method": "r²SCAN", "program": "our DFT code", "energy_above_hull_meV_per_atom": 8, "magnetic_order": "none"}, "notes_on_the_results": {"notes": ["Charges from +3 to +1 were calculated, in a supercell of 80 atoms whose images lie 11.4 Å apart. There, at one mean-value k-point, away from Γ, VASP relaxed eight defect structures with PBEsol, and then, with r²SCAN, the best at each charge that the defect held. A relaxation stops, often at its first step in the second functional, once it is predicted to gain under 4 meV more in the first or 8 meV in the second, and that gain is counted. One that runs out of steps may have up to 50 meV left. The size correction (after Kumagai and Oba) uses a static permittivity of 8.0 to 8.2 by axis. Of two sites it is on the one that is lowest at a charge of +3, by 0.05 eV in PBEsol. Its other charges were started only there, and on another site its levels may differ.", "Aligned by the mean electrostatic potential, HSE06's valence-band top lies 0.59 eV below r²SCAN's, and its conduction-band bottom 0.03 eV above r²SCAN's, whose gap is 2.86 eV with the supercell's settings. Unless it is said below, a deep level stays put while those edges move, so its depth changes by that edge's shift.", "The level (+3/+1) takes more than one electron at once, but there the charge +2 lies 0.00 eV higher, so near that a negative U isn't shown.", "At a charge of +3, one Li atom nearby moves 2.3 Å away from the site, and then has 4 Br at 2.44 to 2.89 Å and 1 Li at 2.80 Å, while 3 other Li atoms move 1.6 to 2.3 Å away from the site. At a charge of +1, its 6 nearest Li (at first 1.92 Å away) move about 0.3 Å outwards.", "These energies put the crystal 8 meV per atom above its competing phases of other formulas, which is within the functional's error, so it is taken as level with them, which narrows the chemical potentials' range or fixes them.", "At a charge of +3 the defect can capture an electron from the conduction-band bottom, which frees 2.42 eV. The atoms then rearrange, by 9.3 amu^½ Å in mass-weighted distance, and give 1.57 eV to phonons, so the emission peaks at 0.85 eV. Of that relaxation, 0.15 eV is the correction for the cell's size, mostly for the ions' polarisation beyond it. The motion and its forces are only those within the cell. An atom moves by 1.5 Å or more, so that distance is too long if a like site lies nearer. By the forces that set off that motion, the phonons' mean energy is 18 meV, and so the Huang–Rhys factor is 89. That makes the band 0.39 eV wide at half its height in the cold, and 0.68 eV at 300 K. The two states' parabolas cross 0.11 eV up, which is the classical barrier to capture without light. Any error in HSE06's gap passes into these energies. This capture is at the level (+3/+2), 1.07 eV above the valence-band top and 2.42 eV below the conduction-band bottom. That isn't among the levels above, since the state at a charge of +2 misses being stable by 0.00 eV where it comes nearest. In that state, with one unpaired electron, its 6 nearest Li (at first 1.92 Å away) move about 0.6 Å outwards. One pair of parabolas doesn't describe so long a move, so the phonons' energy, the Huang–Rhys factor and the barrier can't be trusted. In our tests in GaN, this method's emission peaks were 0.15 to 0.9 eV too low.", "No run was made at a negative charge, since the search stops where PBEsol shows no level of the defect's own for more electrons, so such a state isn't ruled out. No search was made for a distortion that traps its electron on the host's atoms, and one so light is taken to stay free.", "With the Fermi level at the valence-band top, Br on N's site and a distant vacancy of Br together cost 1.4 eV less, so there this vacancy may turn into such a pair. No charge more negative than +1 was calculated. The defect may rearrange again to take more carriers, so which of those are stable isn't known.", "These numbers aren't settled, and are only for information. With the Fermi level at the valence-band top, the formation energy came out at 2.25 eV at a charge of 0. Counted from the valence-band top, the runs put the level (+1/0) at 3.40 eV.", "Br₂ and N₂ are taken as no richer than at 1000 K and 1 bar, and all else is at 0 K. With the Fermi level less than 1.15 eV above the valence-band top its energy is below zero, so it would form until it had pushed the Fermi level back.", "The size correction reaches 1.8 eV, so the energy at a charge of +3 is less sure. Only the nearest neighbours are listed, so longer bonds may be left out. HSE06 often makes so wide a gap too narrow, by a few tenths of an eV or, in the widest, by over 2 eV, so levels may lie further from one edge or both than is given, and one just inside the true gap may be missed. The edges' error also passes into the formation energies of charged states, and of those with a shallow or localised carrier."]}, "run_times": {"this_property": ["Our DFT code, r²SCAN single point (80 atoms, 9 k-points): 12 s on 16 vCPUs (AMD EPYC).", "Our DFT code, HSE06 single point (80 atoms, 4 k-points): 5.3 min on 32 vCPUs (AMD EPYC).", "Our DFT code, r²SCAN single point with band energies (80 atoms, 16 k-points, bands at 4 k-points): 20 s on 16 vCPUs (AMD EPYC).", "Our DFT code, r²SCAN DFPT Γ-point phonons, permittivity and Born charges with their ground state (80 atoms, 16 k-points, further k-points of its own for the field's response): 9.6 min on 16 vCPUs (AMD EPYC).", "pydefect, finite-size charge corrections, 13 runs: 2 to 4 s each on 4 vCPUs (AMD EPYC), summing to 39 s.", "Its runs, timed or not, include those on the perfect crystal, and any on an element, but not those behind its hull of competing phases."]}}